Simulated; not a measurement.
{"material": "amorphous Hf₀.₆Ta₀.₄O₁.₆N₀.₄ on 4H-SiC", "family": "amorphous insulators on GaN and silicon carbide", "design": {"channel": "4H-SiC", "host": "Hf", "guest": "Ta", "share": 0.4, "nitrogen": 0.2}, "what": "one periodic stack of amorphous Hf₀.₆Ta₀.₄O₁.₆N₀.₄ and 4H-SiC(0001), with two interfaces", "formula": "Hf19Ta13C120H24N15O60Si120", "method": "Quenched from the melt with the learned potential PET-MAD, and partly relaxed in r²SCAN with the channel's inner planes held. The barriers use this stack's line-up, HSE06 edges for the channel, and dielectric-dependent PBE0 edges for the vibrating glass. The channel is two mirrored halves, whose backs are capped with hydrogen and face each other across a gap.", "check_against_measurements": {"summary": "Barriers for holes were compared with 18 photoemission values from three groups, mostly of simple oxides on GaN. A change of insulator within one group's values was 0.63 eV off, against 1.03 eV for predicting no change, but among the metal oxides alone it was hardly better than predicting no change. Barriers for electrons failed the same check (1.6 eV off, no better than no change), and oxynitrides, the interface's own dipole and the other properties are unchecked.", "properties": {"barrier for holes": {"bar": "missed, with an error in a change of 0.63 eV, where 0.5 was allowed and predicting no change gives 1.03", "least_change_taken_as_resolved": "0.65 eV"}}, "failed": {"barrier for electrons": "an error in a change of 1.63 eV, against a bar of 0.50 and 1.60 for predicting no change"}}, "known_limit": "Against 12 measured cases on GaN and SiC, ten of this method's conduction edges were within about 0.8 eV, as often high as low. MgO's was about 3 eV too low, and that of an oxide of Al and Ti 1.5 eV too high. So a change in the barrier for electrons between insulators was no better than predicting none.", "caveats": ["By our own rule, a cell is partly crystallised if its cations' strongest Bragg peak is over half a perfect crystal's. Glassy ones have 0.15 to 0.4 of it, and some lie between.", "The hybrid's gaps of these glasses can miss those of real films by about 2 eV either way. Silica's is 9.9 eV against a measured 8.9 (Afanas'ev and Stesmans, 2000), and MgO's barriers on GaN are 2.3 eV for holes and 0.1 for electrons, against a measured 1.2 and 2.8 (Supardan and colleagues, 2019)."], "against_photoemission": "This very pair wasn't compared. In the check's HfO₂ on 4H-SiC, the insulator's conduction edge over the channel's valence edge is 0.23 eV above one group's measured value, and the barrier for holes is 0.57 eV above one group's measured value. Nitrogen moves the valence edge, and this design may miss by another amount.", "quench_ps": 13.8, "partly_crystallised": false, "strongest_bragg_peak_of_the_cations": 0.258, "barriers_ev": {"electrons": -0.002, "holes": 1.285}, "r2scan_gap_at_one_k_point_ev": 2.199, "largest_force_left_ev_angstrom": 0.12, "structure_from_learned_potential": {"lattice_angstrom": [[9.228, 5.328, 0.0], [-9.228, 5.328, 0.0], [0.0, 0.0, 43.811]], "sites_fractional": [["Si", 0.0044, 0.5069, 0.6266], ["Si", 0.1687, 0.8355, 0.6265], ["Si", 0.0038, 0.0105, 0.6281], ["Si", 0.1704, 0.3389, 0.6245], ["Si", 0.3345, 0.6714, 0.6248], ["Si", 0.3382, 0.1692, 0.6251], ["Si", 0.5055, 0.5062, 0.6245], ["Si", 0.6719, 0.8404, 0.6242], ["Si", 0.5056, 0.0041, 0.626], ["Si", 0.6692, 0.3371, 0.6269], ["Si", 0.8365, 0.6696, 0.6261], ["Si", 0.8392, 0.173, 0.6258], ["C", 0.1687, 0.6707, 0.6108], ["C", 0.3371, 0.0023, 0.6122], ["C", 0.1714, 0.171, 0.6118], ["C", 0.3366, 0.5042, 0.6109], ["C", 0.5028, 0.8376, 0.6108], ["C", 0.5032, 0.3368, 0.6112], ["C", 0.6718, 0.6721, 0.611], ["C", 0.8386, 0.0069, 0.6112], ["C", 0.6714, 0.1717, 0.612], ["C", 0.8351, 0.5025, 0.6118], ["C", 0.0021, 0.8401, 0.6132], ["C", 0.0036, 0.3386, 0.6118], ["Si", 0.1667, 0.6673, 0.5681], ["Si", 0.3339, 0.0001, 0.5684], ["Si", 0.1673, 0.167, 0.5683], ["Si", 0.3336, 0.5005, 0.5678], ["Si", 0.5002, 0.8343, 0.5679], ["Si", 0.5006, 0.3337, 0.5681], ["Si", 0.6678, 0.6675, 0.5679], ["Si", 0.8345, 0.0013, 0.5681], ["Si", 0.6676, 0.1676, 0.5684], ["Si", 0.8335, 0.5002, 0.5685], ["Si", 0.0, 0.8347, 0.569], ["Si", 0.0003, 0.3343, 0.5682], ["C", 0.1667, 0.5, 0.5538], ["C", 0.3333, 0.8333, 0.5538], ["C", 0.1667, 1.0, 0.5538], ["C", 0.3333, 0.3333, 0.5538], ["C", 0.5, 0.6667, 0.5538], ["C", 0.5, 0.1667, 0.5538], ["C", 0.6667, 0.5, 0.5538], ["C", 0.8333, 0.8333, 0.5538], ["C", 0.6667, 1.0, 0.5538], ["C", 0.8333, 0.3333, 0.5538], ["C", 0.0, 0.6667, 0.5538], ["C", 0.0, 0.1667, 0.5538], ["Si", 0.1667, 0.5, 0.5106], ["Si", 0.3333, 0.8333, 0.5106], ["Si", 0.1667, 1.0, 0.5106], ["Si", 0.3333, 0.3333, 0.5106], ["Si", 0.5, 0.6667, 0.5106], ["Si", 0.5, 0.1667, 0.5106], ["Si", 0.6667, 0.5, 0.5106], ["Si", 0.8333, 0.8333, 0.5106], ["Si", 0.6667, 1.0, 0.5106], ["Si", 0.8333, 0.3333, 0.5106], ["Si", 0.0, 0.6667, 0.5106], ["Si", 0.0, 0.1667, 0.5106], ["C", 0.1667, 0.6667, 0.4962], ["C", 0.3333, 0.0, 0.4962], ["C", 0.1667, 0.1667, 0.4962], ["C", 0.3333, 0.5, 0.4962], ["C", 0.5, 0.8333, 0.4962], ["C", 0.5, 0.3333, 0.4962], ["C", 0.6667, 0.6667, 0.4962], ["C", 0.8333, 0.0, 0.4962], ["C", 0.6667, 0.1667, 0.4962], ["C", 0.8333, 0.5, 0.4962], ["C", 0.0, 0.8333, 0.4962], ["C", 0.0, 0.3333, 0.4962], ["Si", 0.1667, 0.6667, 0.4531], ["Si", 0.3333, 0.0, 0.4531], ["Si", 0.1667, 0.1667, 0.4531], ["Si", 0.3333, 0.5, 0.4531], ["Si", 0.5, 0.8333, 0.4531], ["Si", 0.5, 0.3333, 0.4531], ["Si", 0.6667, 0.6667, 0.4531], ["Si", 0.8333, 0.0, 0.4531], ["Si", 0.6667, 0.1667, 0.4531], ["Si", 0.8333, 0.5, 0.4531], ["Si", 0.0, 0.8333, 0.4531], ["Si", 0.0, 0.3333, 0.4531], ["C", 1.0, 0.5, 0.4389], ["C", 0.1667, 0.8333, 0.4389], ["C", 0.0, 0.0, 0.4389], ["C", 0.1667, 0.3333, 0.4389], ["C", 0.3333, 0.6667, 0.4389], ["C", 0.3333, 0.1667, 0.4389], ["C", 0.5, 0.5, 0.4389], ["C", 0.6667, 0.8333, 0.4389], ["C", 0.5, 1.0, 0.4389], ["C", 0.6667, 0.3333, 0.4389], ["C", 0.8333, 0.6667, 0.4389], ["C", 0.8333, 0.1667, 0.4389], ["Si", 1.0, 0.5, 0.3956], ["Si", 0.1667, 0.8333, 0.3956], ["Si", 0.0, 0.0, 0.3956], ["Si", 0.1667, 0.3333, 0.3956], ["Si", 0.3333, 0.6667, 0.3956], ["Si", 0.3333, 0.1667, 0.3956], ["Si", 0.5, 0.5, 0.3956], ["Si", 0.6667, 0.8333, 0.3956], ["Si", 0.5, 1.0, 0.3956], ["Si", 0.6667, 0.3333, 0.3956], ["Si", 0.8333, 0.6667, 0.3956], ["Si", 0.8333, 0.1667, 0.3956], ["C", 0.1667, 0.6667, 0.3812], ["C", 0.3333, 0.0, 0.3812], ["C", 0.1667, 0.1667, 0.3812], ["C", 0.3333, 0.5, 0.3812], ["C", 0.5, 0.8333, 0.3812], ["C", 0.5, 0.3333, 0.3812], ["C", 0.6667, 0.6667, 0.3812], ["C", 0.8333, 0.0, 0.3812], ["C", 0.6667, 0.1667, 0.3812], ["C", 0.8333, 0.5, 0.3812], ["C", 0.0, 0.8333, 0.3812], ["C", 0.0, 0.3333, 0.3812], ["H", 0.1667, 0.6667, 0.3568], ["H", 0.3333, 0.0, 0.3568], ["H", 0.1667, 0.1667, 0.3568], ["H", 0.3333, 0.5, 0.3568], ["H", 0.5, 0.8333, 0.3568], ["H", 0.5, 0.3333, 0.3568], ["H", 0.6667, 0.6667, 0.3568], ["H", 0.8333, 0.0, 0.3568], ["H", 0.6667, 0.1667, 0.3568], ["H", 0.8333, 0.5, 0.3568], ["H", 0.0, 0.8333, 0.3568], ["H", 0.0, 0.3333, 0.3568], ["Si", 1.0, 0.5052, 0.9986], ["Si", 0.1598, 0.8338, 0.9978], ["Si", 0.9992, 0.0033, 0.9991], ["Si", 0.1639, 0.3351, 0.0001], ["Si", 0.3313, 0.6685, 0.0007], ["Si", 0.3287, 0.1659, 0.9989], ["Si", 0.4965, 0.4977, 0.0005], ["Si", 0.6625, 0.8322, 0.9994], ["Si", 0.4974, 0.9985, 0.002], ["Si", 0.6591, 0.3275, 0.001], ["Si", 0.8289, 0.6642, 0.0001], ["Si", 0.8274, 0.1689, 0.0001], ["C", 0.165, 0.6703, 0.0139], ["C", 0.3282, 0.999, 0.0132], ["C", 0.1649, 0.1686, 0.014], ["C", 0.3308, 0.5008, 0.0144], ["C", 0.4978, 0.8322, 0.0151], ["C", 0.4949, 0.3305, 0.0148], ["C", 0.6638, 0.6662, 0.014], ["C", 0.8309, 0.0012, 0.0129], ["C", 0.6626, 0.1654, 0.016], ["C", 0.8297, 0.4972, 0.0137], ["C", 0.9955, 0.8341, 0.0138], ["C", 0.9972, 0.3357, 0.0135], ["Si", 0.1663, 0.6676, 0.0571], ["Si", 0.3319, 0.9996, 0.057], ["Si", 0.1666, 0.1671, 0.0573], ["Si", 0.3328, 0.5, 0.0575], ["Si", 0.4996, 0.8329, 0.0578], ["Si", 0.4988, 0.3324, 0.0576], ["Si", 0.6664, 0.6667, 0.0573], ["Si", 0.833, 0.0001, 0.0569], ["Si", 0.6662, 0.1667, 0.0582], ["Si", 0.833, 0.4994, 0.0572], ["Si", 0.9994, 0.8336, 0.057], ["Si", 0.9995, 0.3341, 0.0571], ["C", 0.1667, 0.5, 0.0717], ["C", 0.3333, 0.8333, 0.0717], ["C", 0.1667, 1.0, 0.0717], ["C", 0.3333, 0.3333, 0.0717], ["C", 0.5, 0.6667, 0.0717], ["C", 0.5, 0.1667, 0.0717], ["C", 0.6667, 0.5, 0.0717], ["C", 0.8333, 0.8333, 0.0717], ["C", 0.6667, 1.0, 0.0717], ["C", 0.8333, 0.3333, 0.0717], ["C", 0.0, 0.6667, 0.0717], ["C", 0.0, 0.1667, 0.0717], ["Si", 0.1667, 0.5, 0.1149], ["Si", 0.3333, 0.8333, 0.1149], ["Si", 0.1667, 1.0, 0.1149], ["Si", 0.3333, 0.3333, 0.1149], ["Si", 0.5, 0.6667, 0.1149], ["Si", 0.5, 0.1667, 0.1149], ["Si", 0.6667, 0.5, 0.1149], ["Si", 0.8333, 0.8333, 0.1149], ["Si", 0.6667, 1.0, 0.1149], ["Si", 0.8333, 0.3333, 0.1149], ["Si", 0.0, 0.6667, 0.1149], ["Si", 0.0, 0.1667, 0.1149], ["C", 0.1667, 0.6667, 0.1293], ["C", 0.3333, 0.0, 0.1293], ["C", 0.1667, 0.1667, 0.1293], ["C", 0.3333, 0.5, 0.1293], ["C", 0.5, 0.8333, 0.1293], ["C", 0.5, 0.3333, 0.1293], ["C", 0.6667, 0.6667, 0.1293], ["C", 0.8333, 0.0, 0.1293], ["C", 0.6667, 0.1667, 0.1293], ["C", 0.8333, 0.5, 0.1293], ["C", 0.0, 0.8333, 0.1293], ["C", 0.0, 0.3333, 0.1293], ["Si", 0.1667, 0.6667, 0.1724], ["Si", 0.3333, 0.0, 0.1724], ["Si", 0.1667, 0.1667, 0.1724], ["Si", 0.3333, 0.5, 0.1724], ["Si", 0.5, 0.8333, 0.1724], ["Si", 0.5, 0.3333, 0.1724], ["Si", 0.6667, 0.6667, 0.1724], ["Si", 0.8333, 0.0, 0.1724], ["Si", 0.6667, 0.1667, 0.1724], ["Si", 0.8333, 0.5, 0.1724], ["Si", 0.0, 0.8333, 0.1724], ["Si", 0.0, 0.3333, 0.1724], ["C", 1.0, 0.5, 0.1867], ["C", 0.1667, 0.8333, 0.1867], ["C", 0.0, 0.0, 0.1867], ["C", 0.1667, 0.3333, 0.1867], ["C", 0.3333, 0.6667, 0.1867], ["C", 0.3333, 0.1667, 0.1867], ["C", 0.5, 0.5, 0.1867], ["C", 0.6667, 0.8333, 0.1867], ["C", 0.5, 1.0, 0.1867], ["C", 0.6667, 0.3333, 0.1867], ["C", 0.8333, 0.6667, 0.1867], ["C", 0.8333, 0.1667, 0.1867], ["Si", 1.0, 0.5, 0.2299], ["Si", 0.1667, 0.8333, 0.2299], ["Si", 0.0, 0.0, 0.2299], ["Si", 0.1667, 0.3333, 0.2299], ["Si", 0.3333, 0.6667, 0.2299], ["Si", 0.3333, 0.1667, 0.2299], ["Si", 0.5, 0.5, 0.2299], ["Si", 0.6667, 0.8333, 0.2299], ["Si", 0.5, 1.0, 0.2299], ["Si", 0.6667, 0.3333, 0.2299], ["Si", 0.8333, 0.6667, 0.2299], ["Si", 0.8333, 0.1667, 0.2299], ["C", 0.1667, 0.6667, 0.2443], ["C", 0.3333, 0.0, 0.2443], ["C", 0.1667, 0.1667, 0.2443], ["C", 0.3333, 0.5, 0.2443], ["C", 0.5, 0.8333, 0.2443], ["C", 0.5, 0.3333, 0.2443], ["C", 0.6667, 0.6667, 0.2443], ["C", 0.8333, 0.0, 0.2443], ["C", 0.6667, 0.1667, 0.2443], ["C", 0.8333, 0.5, 0.2443], ["C", 0.0, 0.8333, 0.2443], ["C", 0.0, 0.3333, 0.2443], ["H", 0.1667, 0.6667, 0.2687], ["H", 0.3333, 0.0, 0.2687], ["H", 0.1667, 0.1667, 0.2687], ["H", 0.3333, 0.5, 0.2687], ["H", 0.5, 0.8333, 0.2687], ["H", 0.5, 0.3333, 0.2687], ["H", 0.6667, 0.6667, 0.2687], ["H", 0.8333, 0.0, 0.2687], ["H", 0.6667, 0.1667, 0.2687], ["H", 0.8333, 0.5, 0.2687], ["H", 0.0, 0.8333, 0.2687], ["H", 0.0, 0.3333, 0.2687], ["O", 0.494, 0.2797, 0.792], ["O", 0.9667, 0.8376, 0.9153], ["O", 0.8433, 0.5239, 0.7152], ["Ta", 0.6905, 0.5078, 0.6933], ["O", 0.8368, 0.0097, 0.8493], ["O", 0.8336, 0.6533, 0.6642], ["O", 0.7828, 0.4975, 0.8196], ["O", 0.3214, 0.166, 0.9608], ["N", 0.0347, 0.3583, 0.7226], ["O", 0.6474, 0.8249, 0.9623], ["O", 0.3027, 0.2498, 0.9096], ["Hf", 0.0394, 0.6769, 0.694], ["O", 0.6771, 0.0765, 0.7736], ["N", 0.565, 0.8522, 0.7201], ["Ta", 0.5298, 0.615, 0.872], ["O", 0.8505, 0.5271, 0.9048], ["Hf", 0.492, 0.9526, 0.752], ["Hf", 0.8681, 0.8703, 0.8743], ["O", 0.3496, 0.1752, 0.664], ["O", 0.0303, 0.8312, 0.7194], ["O", 0.3588, 0.5204, 0.7175], ["O", 0.6582, 0.1602, 0.7193], ["Hf", 0.1675, 0.5475, 0.8687], ["O", 0.1405, 0.7008, 0.8981], ["Ta", 0.0204, 0.1958, 0.6956], ["Ta", 0.6803, 0.0026, 0.689], ["N", 0.1594, 0.5338, 0.7945], ["O", 0.2548, 0.9762, 0.9082], ["N", 0.0362, 0.4041, 0.9028], ["Ta", 0.2071, 0.8697, 0.8707], ["N", 0.0201, 0.5309, 0.9591], ["O", 0.4407, 0.7412, 0.7716], ["Hf", 0.8265, 0.3437, 0.8816], ["O", 0.6133, 0.2649, 0.909], ["O", 0.4933, 0.4838, 0.9638], ["Ta", 0.6119, 0.5047, 0.8191], ["O", 0.888, 0.4312, 0.7725], ["N", 0.5, 0.3361, 0.7164], ["Hf", 0.6126, 0.7231, 0.7546], ["O", 0.397, 0.9034, 0.8568], ["Hf", 0.5028, 0.7827, 0.9301], ["O", 0.331, 0.5971, 0.9077], ["Ta", 0.969, 0.6669, 0.9327], ["O", 0.7744, 0.1501, 0.9038], ["O", 0.1661, 0.707, 0.8374], ["O", 0.0277, 0.8444, 0.8555], ["Hf", 0.3647, 0.7701, 0.8148], ["O", 0.6553, 0.6495, 0.7159], ["O", 0.1625, 0.8266, 0.6633], ["Ta", 0.1543, 0.4876, 0.9369], ["O", 0.1711, 0.3367, 0.663], ["O", 0.8482, 0.173, 0.6643], ["Hf", 0.4967, 0.3503, 0.9323], ["O", 0.6338, 0.3014, 0.9636], ["O", 0.1534, 0.3572, 0.8501], ["Ta", 0.1345, 0.3363, 0.805], ["O", 0.3735, 0.0108, 0.7247], ["O", 0.0376, 0.7368, 0.785], ["N", 0.6705, 0.8552, 0.6632], ["O", 0.2053, 0.1984, 0.8163], ["Hf", 0.7825, 0.0112, 0.8048], ["Hf", 0.6233, 0.9946, 0.8681], ["Hf", 0.3855, 0.3063, 0.7568], ["O", 0.1843, 0.2104, 0.716], ["O", 0.0101, 0.5202, 0.6632], ["O", 0.0204, 0.024, 0.962], ["O", 0.1832, 0.6987, 0.7299], ["O", 0.2945, 0.0771, 0.8528], ["O", 0.5191, 0.9615, 0.9115], ["Hf", 0.8525, 0.2562, 0.7509], ["O", 0.1598, 0.3459, 0.9622], ["Hf", 0.346, 0.3436, 0.6871], ["O", 0.777, 0.8615, 0.778], ["Hf", 0.2508, 0.2403, 0.8634], ["N", 0.526, 0.025, 0.6657], ["O", 0.5519, 0.5357, 0.7781], ["Hf", 0.4985, 0.6819, 0.6873], ["N", 0.5131, 0.5151, 0.6639], ["O", 0.6983, 0.1899, 0.851], ["O", 0.8064, 0.1768, 0.9632], ["O", 0.0598, 0.0778, 0.8911], ["Hf", 0.1667, 0.8797, 0.7515], ["Hf", 0.3346, 0.0965, 0.8076], ["O", 0.2581, 0.3838, 0.7691], ["O", 0.8316, 0.6491, 0.9628], ["Ta", 0.983, 0.5629, 0.8054], ["Ta", 0.6482, 0.1421, 0.9362], ["O", 0.1367, 0.8329, 0.9606], ["O", 0.5832, 0.8983, 0.824], ["N", 0.6514, 0.3334, 0.6667], ["N", 0.6939, 0.6794, 0.8442], ["O", 0.9677, 0.4581, 0.8467], ["O", 0.8516, 0.0732, 0.7187], ["N", 0.3474, 0.9266, 0.7879], ["O", 0.5571, 0.5175, 0.905], ["N", 0.951, 0.2122, 0.7893], ["Ta", 0.1448, 0.0466, 0.9276], ["Ta", 0.5126, 0.1654, 0.6927], ["O", 0.2397, 0.0928, 0.7662], ["O", 0.0095, 0.0468, 0.6649], ["O", 0.3322, 0.6666, 0.9628], ["O", 0.5075, 0.9965, 0.9648], ["O", 0.3415, 0.6722, 0.6619], ["Hf", 0.2031, 0.5271, 0.7448], ["N", 0.6422, 0.8097, 0.8924], ["O", 0.3767, 0.6323, 0.8489], ["N", 0.4574, 0.4107, 0.848]]}, "structure_after_r2scan": {"lattice_angstrom": [[9.228, 5.328, 0.0], [-9.228, 5.328, 0.0], [0.0, 0.0, 43.811]], "sites_fractional": [["Si", 0.0041, 0.5034, 0.6263], ["Si", 0.1682, 0.8321, 0.6265], ["Si", 0.0035, 0.0061, 0.6278], ["Si", 0.1699, 0.3353, 0.6246], ["Si", 0.3341, 0.6682, 0.6246], ["Si", 0.338, 0.166, 0.625], ["Si", 0.5046, 0.5026, 0.6245], ["Si", 0.6708, 0.8366, 0.624], ["Si", 0.5052, 0.0007, 0.626], ["Si", 0.6692, 0.3338, 0.6268], ["Si", 0.836, 0.6663, 0.6257], ["Si", 0.839, 0.1691, 0.6258], ["C", 0.1686, 0.6679, 0.6107], ["C", 0.3364, 0.9993, 0.6121], ["C", 0.1713, 0.1681, 0.6117], ["C", 0.3357, 0.5012, 0.6109], ["C", 0.502, 0.8345, 0.6107], ["C", 0.5029, 0.3338, 0.6111], ["C", 0.6713, 0.669, 0.6109], ["C", 0.8381, 0.0034, 0.6111], ["C", 0.6715, 0.1687, 0.612], ["C", 0.8353, 0.4998, 0.6116], ["C", 0.0019, 0.8366, 0.613], ["C", 0.0033, 0.3354, 0.6118], ["Si", 0.1668, 0.6668, 0.5681], ["Si", 0.3338, 0.9995, 0.5684], ["Si", 0.1673, 0.1665, 0.5683], ["Si", 0.3334, 0.4999, 0.5679], ["Si", 0.5001, 0.8338, 0.5679], ["Si", 0.5006, 0.3333, 0.5681], ["Si", 0.6677, 0.667, 0.5679], ["Si", 0.8344, 0.0006, 0.5681], ["Si", 0.6677, 0.1672, 0.5685], ["Si", 0.8334, 0.4996, 0.5684], ["Si", 1.0, 0.834, 0.5689], ["Si", 0.0003, 0.3337, 0.5683], ["C", 0.1667, 0.5, 0.5538], ["C", 0.3333, 0.8333, 0.5538], ["C", 0.1667, 1.0, 0.5538], ["C", 0.3333, 0.3333, 0.5538], ["C", 0.5, 0.6667, 0.5538], ["C", 0.5, 0.1667, 0.5538], ["C", 0.6667, 0.5, 0.5538], ["C", 0.8333, 0.8333, 0.5538], ["C", 0.6667, 1.0, 0.5538], ["C", 0.8333, 0.3333, 0.5538], ["C", 0.0, 0.6667, 0.5538], ["C", 0.0, 0.1667, 0.5538], ["Si", 0.1667, 0.5, 0.5106], ["Si", 0.3333, 0.8333, 0.5106], ["Si", 0.1667, 1.0, 0.5106], ["Si", 0.3333, 0.3333, 0.5106], ["Si", 0.5, 0.6667, 0.5106], ["Si", 0.5, 0.1667, 0.5106], ["Si", 0.6667, 0.5, 0.5106], ["Si", 0.8333, 0.8333, 0.5106], ["Si", 0.6667, 1.0, 0.5106], ["Si", 0.8333, 0.3333, 0.5106], ["Si", 0.0, 0.6667, 0.5106], ["Si", 0.0, 0.1667, 0.5106], ["C", 0.1667, 0.6667, 0.4962], ["C", 0.3333, 0.0, 0.4962], ["C", 0.1667, 0.1667, 0.4962], ["C", 0.3333, 0.5, 0.4962], ["C", 0.5, 0.8333, 0.4962], ["C", 0.5, 0.3333, 0.4962], ["C", 0.6667, 0.6667, 0.4962], ["C", 0.8333, 0.0, 0.4962], ["C", 0.6667, 0.1667, 0.4962], ["C", 0.8333, 0.5, 0.4962], ["C", 0.0, 0.8333, 0.4962], ["C", 0.0, 0.3333, 0.4962], ["Si", 0.1667, 0.6667, 0.4531], ["Si", 0.3333, 0.0, 0.4531], ["Si", 0.1667, 0.1667, 0.4531], ["Si", 0.3333, 0.5, 0.4531], ["Si", 0.5, 0.8333, 0.4531], ["Si", 0.5, 0.3333, 0.4531], ["Si", 0.6667, 0.6667, 0.4531], ["Si", 0.8333, 0.0, 0.4531], ["Si", 0.6667, 0.1667, 0.4531], ["Si", 0.8333, 0.5, 0.4531], ["Si", 0.0, 0.8333, 0.4531], ["Si", 0.0, 0.3333, 0.4531], ["C", 1.0, 0.5, 0.4389], ["C", 0.1667, 0.8333, 0.4389], ["C", 0.0, 0.0, 0.4389], ["C", 0.1667, 0.3333, 0.4389], ["C", 0.3333, 0.6667, 0.4389], ["C", 0.3333, 0.1667, 0.4389], ["C", 0.5, 0.5, 0.4389], ["C", 0.6667, 0.8333, 0.4389], ["C", 0.5, 1.0, 0.4389], ["C", 0.6667, 0.3333, 0.4389], ["C", 0.8333, 0.6667, 0.4389], ["C", 0.8333, 0.1667, 0.4389], ["Si", 1.0, 0.5, 0.3956], ["Si", 0.1667, 0.8333, 0.3956], ["Si", 0.0, 0.0, 0.3956], ["Si", 0.1667, 0.3333, 0.3956], ["Si", 0.3333, 0.6667, 0.3956], ["Si", 0.3333, 0.1667, 0.3956], ["Si", 0.5, 0.5, 0.3956], ["Si", 0.6667, 0.8333, 0.3956], ["Si", 0.5, 1.0, 0.3956], ["Si", 0.6667, 0.3333, 0.3956], ["Si", 0.8333, 0.6667, 0.3956], ["Si", 0.8333, 0.1667, 0.3956], ["C", 0.1667, 0.6667, 0.3812], ["C", 0.3333, 0.0, 0.3812], ["C", 0.1667, 0.1667, 0.3812], ["C", 0.3333, 0.5, 0.3812], ["C", 0.5, 0.8333, 0.3812], ["C", 0.5, 0.3333, 0.3812], ["C", 0.6667, 0.6667, 0.3812], ["C", 0.8333, 0.0, 0.3812], ["C", 0.6667, 0.1667, 0.3812], ["C", 0.8333, 0.5, 0.3812], ["C", 0.0, 0.8333, 0.3812], ["C", 0.0, 0.3333, 0.3812], ["H", 0.1667, 0.6667, 0.3568], ["H", 0.3333, 0.0, 0.3568], ["H", 0.1667, 0.1667, 0.3568], ["H", 0.3333, 0.5, 0.3568], ["H", 0.5, 0.8333, 0.3568], ["H", 0.5, 0.3333, 0.3568], ["H", 0.6667, 0.6667, 0.3568], ["H", 0.8333, 0.0, 0.3568], ["H", 0.6667, 0.1667, 0.3568], ["H", 0.8333, 0.5, 0.3568], ["H", 0.0, 0.8333, 0.3568], ["H", 0.0, 0.3333, 0.3568], ["Si", 0.0001, 0.5027, 0.9988], ["Si", 0.1593, 0.8326, 0.9977], ["Si", 0.9984, 0.0004, 0.999], ["Si", 0.1632, 0.3319, 0.0004], ["Si", 0.3316, 0.6662, 0.0003], ["Si", 0.3285, 0.1629, 0.9996], ["Si", 0.4961, 0.4951, 0.0], ["Si", 0.6627, 0.8301, 0.9998], ["Si", 0.4955, 0.997, 0.0023], ["Si", 0.6595, 0.3255, 0.0008], ["Si", 0.8286, 0.6614, 1.0], ["Si", 0.8266, 0.1659, 0.0003], ["C", 0.1654, 0.6689, 0.0135], ["C", 0.3269, 0.9966, 0.0137], ["C", 0.1642, 0.166, 0.014], ["C", 0.3306, 0.4985, 0.0142], ["C", 0.4975, 0.8308, 0.0149], ["C", 0.4952, 0.329, 0.0146], ["C", 0.6635, 0.6637, 0.0137], ["C", 0.8309, 0.9992, 0.0129], ["C", 0.6623, 0.1635, 0.016], ["C", 0.8296, 0.4952, 0.0136], ["C", 0.9945, 0.8315, 0.0136], ["C", 0.9965, 0.333, 0.0135], ["Si", 0.1665, 0.6676, 0.0569], ["Si", 0.3315, 0.999, 0.0572], ["Si", 0.1664, 0.1666, 0.0573], ["Si", 0.3329, 0.4997, 0.0573], ["Si", 0.4994, 0.8325, 0.0577], ["Si", 0.4989, 0.3322, 0.0575], ["Si", 0.6663, 0.6661, 0.0571], ["Si", 0.833, 0.9997, 0.0569], ["Si", 0.6661, 0.1664, 0.0582], ["Si", 0.8329, 0.4988, 0.0571], ["Si", 0.9991, 0.833, 0.0569], ["Si", 0.9992, 0.3335, 0.0571], ["C", 0.1667, 0.5, 0.0717], ["C", 0.3333, 0.8333, 0.0717], ["C", 0.1667, 1.0, 0.0717], ["C", 0.3333, 0.3333, 0.0717], ["C", 0.5, 0.6667, 0.0717], ["C", 0.5, 0.1667, 0.0717], ["C", 0.6667, 0.5, 0.0717], ["C", 0.8333, 0.8333, 0.0717], ["C", 0.6667, 1.0, 0.0717], ["C", 0.8333, 0.3333, 0.0717], ["C", 0.0, 0.6667, 0.0717], ["C", 0.0, 0.1667, 0.0717], ["Si", 0.1667, 0.5, 0.1149], ["Si", 0.3333, 0.8333, 0.1149], ["Si", 0.1667, 1.0, 0.1149], ["Si", 0.3333, 0.3333, 0.1149], ["Si", 0.5, 0.6667, 0.1149], ["Si", 0.5, 0.1667, 0.1149], ["Si", 0.6667, 0.5, 0.1149], ["Si", 0.8333, 0.8333, 0.1149], ["Si", 0.6667, 1.0, 0.1149], ["Si", 0.8333, 0.3333, 0.1149], ["Si", 0.0, 0.6667, 0.1149], ["Si", 0.0, 0.1667, 0.1149], ["C", 0.1667, 0.6667, 0.1293], ["C", 0.3333, 0.0, 0.1293], ["C", 0.1667, 0.1667, 0.1293], ["C", 0.3333, 0.5, 0.1293], ["C", 0.5, 0.8333, 0.1293], ["C", 0.5, 0.3333, 0.1293], ["C", 0.6667, 0.6667, 0.1293], ["C", 0.8333, 0.0, 0.1293], ["C", 0.6667, 0.1667, 0.1293], ["C", 0.8333, 0.5, 0.1293], ["C", 0.0, 0.8333, 0.1293], ["C", 0.0, 0.3333, 0.1293], ["Si", 0.1667, 0.6667, 0.1724], ["Si", 0.3333, 0.0, 0.1724], ["Si", 0.1667, 0.1667, 0.1724], ["Si", 0.3333, 0.5, 0.1724], ["Si", 0.5, 0.8333, 0.1724], ["Si", 0.5, 0.3333, 0.1724], ["Si", 0.6667, 0.6667, 0.1724], ["Si", 0.8333, 0.0, 0.1724], ["Si", 0.6667, 0.1667, 0.1724], ["Si", 0.8333, 0.5, 0.1724], ["Si", 0.0, 0.8333, 0.1724], ["Si", 0.0, 0.3333, 0.1724], ["C", 1.0, 0.5, 0.1867], ["C", 0.1667, 0.8333, 0.1867], ["C", 0.0, 0.0, 0.1867], ["C", 0.1667, 0.3333, 0.1867], ["C", 0.3333, 0.6667, 0.1867], ["C", 0.3333, 0.1667, 0.1867], ["C", 0.5, 0.5, 0.1867], ["C", 0.6667, 0.8333, 0.1867], ["C", 0.5, 1.0, 0.1867], ["C", 0.6667, 0.3333, 0.1867], ["C", 0.8333, 0.6667, 0.1867], ["C", 0.8333, 0.1667, 0.1867], ["Si", 1.0, 0.5, 0.2299], ["Si", 0.1667, 0.8333, 0.2299], ["Si", 0.0, 0.0, 0.2299], ["Si", 0.1667, 0.3333, 0.2299], ["Si", 0.3333, 0.6667, 0.2299], ["Si", 0.3333, 0.1667, 0.2299], ["Si", 0.5, 0.5, 0.2299], ["Si", 0.6667, 0.8333, 0.2299], ["Si", 0.5, 1.0, 0.2299], ["Si", 0.6667, 0.3333, 0.2299], ["Si", 0.8333, 0.6667, 0.2299], ["Si", 0.8333, 0.1667, 0.2299], ["C", 0.1667, 0.6667, 0.2443], ["C", 0.3333, 0.0, 0.2443], ["C", 0.1667, 0.1667, 0.2443], ["C", 0.3333, 0.5, 0.2443], ["C", 0.5, 0.8333, 0.2443], ["C", 0.5, 0.3333, 0.2443], ["C", 0.6667, 0.6667, 0.2443], ["C", 0.8333, 0.0, 0.2443], ["C", 0.6667, 0.1667, 0.2443], ["C", 0.8333, 0.5, 0.2443], ["C", 0.0, 0.8333, 0.2443], ["C", 0.0, 0.3333, 0.2443], ["H", 0.1667, 0.6667, 0.2687], ["H", 0.3333, 0.0, 0.2687], ["H", 0.1667, 0.1667, 0.2687], ["H", 0.3333, 0.5, 0.2687], ["H", 0.5, 0.8333, 0.2687], ["H", 0.5, 0.3333, 0.2687], ["H", 0.6667, 0.6667, 0.2687], ["H", 0.8333, 0.0, 0.2687], ["H", 0.6667, 0.1667, 0.2687], ["H", 0.8333, 0.5, 0.2687], ["H", 0.0, 0.8333, 0.2687], ["H", 0.0, 0.3333, 0.2687], ["O", 0.4963, 0.2627, 0.7908], ["O", 0.9688, 0.8241, 0.915], ["O", 0.8464, 0.5183, 0.7145], ["Ta", 0.6938, 0.5047, 0.6931], ["O", 0.8391, 0.9915, 0.8488], ["O", 0.831, 0.6486, 0.6637], ["O", 0.7819, 0.4706, 0.8179], ["O", 0.3223, 0.1586, 0.9614], ["N", 0.038, 0.348, 0.7225], ["O", 0.6503, 0.8219, 0.9626], ["O", 0.3022, 0.2312, 0.9099], ["Hf", 0.0449, 0.6701, 0.694], ["O", 0.6768, 0.0669, 0.774], ["N", 0.5654, 0.8441, 0.7201], ["Ta", 0.5326, 0.5937, 0.8695], ["O", 0.8444, 0.5114, 0.9049], ["Hf", 0.492, 0.9428, 0.7522], ["Hf", 0.8717, 0.8537, 0.8739], ["O", 0.3498, 0.1699, 0.6637], ["O", 0.0327, 0.8211, 0.7196], ["O", 0.3591, 0.5126, 0.7181], ["O", 0.6596, 0.1529, 0.7193], ["Hf", 0.1661, 0.5272, 0.8688], ["O", 0.1359, 0.6832, 0.8991], ["Ta", 0.0217, 0.1872, 0.6956], ["Ta", 0.6806, 0.9941, 0.6893], ["N", 0.1623, 0.5172, 0.796], ["O", 0.2594, 0.9613, 0.9087], ["N", 0.03, 0.3871, 0.9033], ["Ta", 0.2083, 0.8519, 0.8716], ["N", 0.0195, 0.5258, 0.9592], ["O", 0.4346, 0.7241, 0.7711], ["Hf", 0.822, 0.3246, 0.8816], ["O", 0.6067, 0.2447, 0.909], ["O", 0.493, 0.4802, 0.9631], ["Ta", 0.6126, 0.483, 0.8174], ["O", 0.9036, 0.4247, 0.7712], ["N", 0.5013, 0.3291, 0.7159], ["Hf", 0.6086, 0.7086, 0.7547], ["O", 0.3972, 0.8819, 0.8584], ["Hf", 0.508, 0.7526, 0.9297], ["O", 0.3212, 0.5751, 0.9075], ["Ta", 0.9644, 0.6507, 0.9327], ["O", 0.77, 0.1314, 0.9037], ["O", 0.1667, 0.6887, 0.8381], ["O", 0.0298, 0.8254, 0.8551], ["Hf", 0.3642, 0.7524, 0.8151], ["O", 0.6554, 0.642, 0.7158], ["O", 0.1628, 0.8213, 0.6633], ["Ta", 0.1511, 0.4773, 0.9368], ["O", 0.1717, 0.3303, 0.6631], ["O", 0.8482, 0.1659, 0.6644], ["Hf", 0.4957, 0.3377, 0.9331], ["O", 0.6365, 0.2979, 0.9633], ["O", 0.153, 0.3379, 0.8509], ["Ta", 0.1349, 0.3174, 0.8055], ["O", 0.3763, 0.0035, 0.7253], ["O", 0.0376, 0.7219, 0.786], ["N", 0.6671, 0.8476, 0.6631], ["O", 0.2023, 0.1778, 0.8168], ["Hf", 0.7804, 0.9984, 0.805], ["Hf", 0.6245, 0.9731, 0.869], ["Hf", 0.3846, 0.2908, 0.7564], ["O", 0.1858, 0.1995, 0.7158], ["O", 0.0098, 0.5135, 0.663], ["O", 0.0197, 0.017, 0.9617], ["O", 0.1853, 0.6879, 0.73], ["O", 0.2953, 0.0587, 0.853], ["O", 0.5237, 0.9332, 0.9135], ["Hf", 0.8547, 0.2431, 0.7508], ["O", 0.1578, 0.3385, 0.9624], ["Hf", 0.3469, 0.3359, 0.6872], ["O", 0.7716, 0.8483, 0.7779], ["Hf", 0.2447, 0.2155, 0.8644], ["N", 0.5262, 0.0191, 0.6657], ["O", 0.5503, 0.519, 0.7772], ["Hf", 0.4939, 0.6733, 0.6873], ["N", 0.5112, 0.5091, 0.6639], ["O", 0.7008, 0.1674, 0.8504], ["O", 0.8046, 0.1691, 0.9632], ["O", 0.0622, 0.059, 0.8906], ["Hf", 0.164, 0.8646, 0.7524], ["Hf", 0.3368, 0.0827, 0.8078], ["O", 0.2578, 0.3673, 0.7694], ["O", 0.8308, 0.6428, 0.9626], ["Ta", 0.9849, 0.547, 0.8062], ["Ta", 0.6442, 0.125, 0.9366], ["O", 0.1369, 0.8351, 0.9602], ["O", 0.5816, 0.88, 0.8241], ["N", 0.6518, 0.328, 0.6665], ["N", 0.6974, 0.6584, 0.8422], ["O", 0.966, 0.4403, 0.8474], ["O", 0.8527, 0.0643, 0.7187], ["N", 0.3477, 0.9115, 0.7885], ["O", 0.5494, 0.4991, 0.9044], ["N", 0.9527, 0.1968, 0.7887], ["Ta", 0.1472, 0.028, 0.929], ["Ta", 0.5158, 0.1602, 0.6928], ["O", 0.2388, 0.0773, 0.7669], ["O", 0.0091, 0.038, 0.6646], ["O", 0.3336, 0.6602, 0.9623], ["O", 0.4993, 0.998, 0.9651], ["O", 0.3408, 0.6677, 0.6618], ["Hf", 0.2031, 0.5157, 0.7461], ["N", 0.6459, 0.7878, 0.8908], ["O", 0.3768, 0.6131, 0.8488], ["N", 0.4579, 0.3923, 0.8463]]}, "definitions": "The barrier for holes is the channel's valence edge less the insulator's, and that for electrons is the insulator's conduction edge less the channel's. By our own rule, the glass's valence edge passes over one filled level for every 20 anions, which in oxides usually puts it 0.2 to 0.7 eV under the highest, and with nitrogen can put it further. Its conduction edge passes over up to as many empty levels that are spread over fewer than ten atoms.", "run_times": ["r²SCAN and HSE06 on the channel's crystal (8 atoms): 8 s on 16 vCPUs (Intel Xeon).", "melt, quench and vibrations of the glass with PET-MAD, 6 runs (105 atoms): 823 to 2,530 s each on 4 vCPUs (AMD EPYC, Intel Xeon).", "r²SCAN relaxation of the glass in the DFT code, 6 runs (105 atoms): 211 to 1,931 s each on 16 vCPUs (AMD EPYC, Intel Xeon).", "levels of the glass in the DFT code, once with HSE06 and twice with dielectric-dependent PBE0, 6 runs (105 atoms): 334 to 1,585 s each on 16 vCPUs (AMD EPYC, Intel Xeon).", "melt and quench of the insulator on the channel with PET-MAD, 10 runs (275 atoms): 634 to 3,030 s each on 16 vCPUs (AMD EPYC, Intel Xeon).", "r²SCAN relaxation of the stack in the DFT code, 10 runs (371 atoms): 247 to 901 s each on 16 vCPUs (AMD EPYC, Intel Xeon)."]}